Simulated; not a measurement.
{"formula": "Pd2MnSn", "space_group": "Fm-3m", "property": "thermal expansion", "method": {"name": "the quasi-harmonic approximation to first order (Grüneisen's relation), by finite displacements in r²SCAN", "program": "The DFT code for the forces and stresses, with our own scripts for the phonons and their sums", "known_error": "In our test of r²SCAN on 24 metals, mostly elements, the mean coefficient near 300 K was typically 10% from the measured one, and nine in ten were within 27%."}, "notes": ["The phonons are frozen waves at 5 special wavevectors, in supercells of up to 16 atoms, with the crystal pulled and pushed by up to 0.8%.", "The modes and the stiffness are kept as at 0 K, so above 300 K a real crystal's coefficient usually rises further than these do.", "The full quasi-harmonic approximation, which lets the crystal soften as it swells, is no surer than the first order. Here the full approximation takes each frequency as a straight line in the strain. In our test on seven cubic crystals, a fifth to a third of its rise over the first-order value came from that simplification.", "The listed modes are at the volume of 0 K, and their Grüneisen parameters are for pressure from all sides. A single mode's is less sure than a group's, above all at a low frequency.", "Left out are defects, melting and other changes of phase, and any anharmonicity beyond the modes' shift with strain.", "The spins are held in their order of 0 K at every temperature, so the change of volume as that order is lost, as in Invar, is left out too, as is their heat capacity.", "In our test of r²SCAN on magnetic metals, the mean coefficient was 1% too high for Fe, 18% too high for Co, 19% too low for Ni (against values from memory), and 2.4 times the measured one for Cr, which is near its Néel point.", "A mean coefficient is over the directions, and at one temperature unless a range is named. The bulk moduli are Reuss's bound. Those at 0 and 300 K are the static lattice's at those temperatures' volumes, so they have only the softening that comes from swelling. The modes are grouped by frequency, and their Grüneisen parameters are weighted by heat capacity. Those, the thermal pressures and any compliances are at the volume of 0 K with zero-point motion, and the mean coefficient is the thermal pressure over three times the modulus there.", "Wavevectors q are in the reciprocal axes of the conventional cell.", "The values leave out spin–orbit coupling.", "The remaining notes are on the crystal's structure and ground state.", "r²SCAN can give a metal moments that are too large, or that the real one lacks, and can choose the wrong order."], "caution": "Some of these results are doubtful; see the notes after them.", "structure": {"cell": {"a": 6.39}, "sites": [["Pd", "8c", 0.25, 0.25, 0.25], ["Mn", "4a", 0, 0, 0], ["Sn", "4b", 0.5, 0.5, 0.5]], "relaxed_in": "r²SCAN", "starting_structure": "a measured one from the Crystallography Open Database"}, "values": {"mean_linear_expansion_at_300_K_1e-6_per_K": 16.0, "mean_linear_expansion_by_temperature_1e-6_per_K": {"100 K": 12.7, "200 K": 15.3, "300 K": 16.0, "400 K": 16.2, "500 K": 16.3, "700 K": 16.4, "1000 K": 16.5, "1300 K": null}, "mean_linear_expansion_from_300_to_1000_K_1e-6_per_K": 16.4, "fully_quasi_harmonic_expansion_at_300_K_1e-6_per_K": 18.1, "electrons_part_of_expansion_1e-6_per_K": 0.1, "mean_gruneisen_parameter_at_300_K": 2.66, "mean_frequency_by_third_of_the_modes_cm-1": {"lowest": 65, "middle": 120, "highest": 177}, "gruneisen_parameter_by_third_of_the_modes": {"lowest": 2.6, "middle": 2.9, "highest": 2.5}, "part_of_mean_expansion_by_third_of_the_modes_1e-6_per_K": {"lowest": 5.2, "middle": 5.8, "highest": 4.9}, "thermal_pressure_at_300_K_MPa_per_K": 6.6, "zero_point_swelling_percent_of_volume": 0.42, "volume_at_300_K_Å3_per_atom": 16.55, "density_at_300_K_g_per_cm3": 9.69, "static_bulk_modulus_GPa": 140, "bulk_modulus_at_0_K_GPa": 138, "bulk_modulus_at_300_K_GPa": 131, "heat_capacity_at_constant_pressure_at_300_K_J_per_K_mol_atoms": 25.4, "specific_heat_at_300_K_J_per_g_K": 0.262, "electrons_part_of_heat_capacity_J_per_K_mol_atoms": 0.3, "calculated_wavevectors": [{"at": "q = (1/4, 1/4, 1/4)", "percent_of_zone": 12.5, "modes_as_cm-1_and_gruneisen_parameter": [[37, 2.0], [37, 2.0], [75, 3.0], [89, 3.7], [89, 3.7], [96, 2.8], [153, 2.5], [158, 2.6], [158, 2.6], [176, 2.53], [176, 2.53], [180, 2.51]]}, {"at": "q = (1/2, 0, 0)", "percent_of_zone": 12.5, "modes_as_cm-1_and_gruneisen_parameter": [[60, 2.3], [60, 2.3], [77, 3.2], [77, 3.2], [87, 2.6], [91, 4.1], [144, 2.4], [153, 2.7], [153, 2.7], [179, 2.41], [184, 2.56], [184, 2.56]]}, {"at": "q = (3/4, 1/4, 1/4)", "percent_of_zone": 37.5, "modes_as_cm-1_and_gruneisen_parameter": [[46, 2.5], [61, 2.0], [74, 2.8], [86, 3.3], [92, 3.4], [104, 3.0], [136, 2.5], [147, 2.5], [154, 2.6], [185, 2.71], [185, 2.52], [187, 2.35]]}, {"at": "q = (1/2, 1/2, 0)", "percent_of_zone": 25.0, "modes_as_cm-1_and_gruneisen_parameter": [[22, 0.7], [64, 2.6], [71, 2.5], [85, 2.9], [89, 4.1], [106, 3.1], [144, 2.7], [150, 2.3], [157, 2.5], [179, 2.71], [179, 2.41], [188, 2.49]]}, {"at": "W", "percent_of_zone": 12.5, "modes_as_cm-1_and_gruneisen_parameter": [[64, 3.1], [64, 3.1], [68, 1.7], [92, 2.8], [95, 3.3], [95, 3.3], [133, 2.4], [133, 2.4], [168, 2.8], [180, 2.64], [192, 2.43], [192, 2.43]]}]}, "measured": ["Measured: volume 16.25 Å³/atom (diffraction)."], "ground_state": {"method": "r²SCAN", "program": "dft", "energy_above_hull_meV_per_atom": 0, "magnetic_order": "ferromagnetic"}, "notes_on_the_results": {"notes": ["As a check, a set that samples the zone more coarsely (3 special wavevectors, in supercells of up to 16 atoms) gives a mean coefficient of 15.9 × 10⁻⁶/K and a mean Grüneisen parameter of 2.65, both at 300 K. Both sets were chosen from the lattice alone, since none of the learned potentials could guide the choice.", "By 1300 K its mean length has changed by over 1.7%, beyond which this first-order theory isn't trusted. At face value, and if the crystal stays solid, its mean coefficient is 16.6 × 10⁻⁶/K at 1300 K, which isn't counted as a result.", "In the coarser set of wavevectors, the Grüneisen parameters of the groups of modes differ by up to 0.10, and their mean frequencies by up to 1%.", "No mode at these wavevectors has a negative Grüneisen parameter.", "In DFT the crystal has no imaginary mode at the wavevectors that were calculated for these numbers, at the volume that it has at rest. The electrons are smeared by 0.25 eV, which can hide an instability that comes from states near the Fermi level. But in the learned potential PET-OMat, which relaxes the structure in place of DFT, the crystal has an imaginary mode of 14i cm⁻¹ at rest or under a slight strain. None of the distortions that DFT tried, which a separate search in learned potentials chose and which were frozen in with nothing relaxed, lowers its energy by as much as 0.3 meV per atom. If it has a very soft mode after all, so few wavevectors miss what that adds.", "A separate calculation of its harmonic spectrum, by frozen waves, found no imaginary mode at its own wavevectors."]}, "run_times": {"this_property": ["The learned potential PET-OMat, relaxation, and quasi-harmonic phonons in supercells (4-atom unit cell): 42 s on 4 vCPUs (AMD EPYC).", "The learned potential PET-OMat, search for soft phonons and shears in small supercells, with nothing relaxed (4-atom unit cell, 11 irreducible q-points): 19 s on 4 vCPUs (AMD EPYC).", "The learned potential PET-MAD, search for soft phonons and shears in small supercells, with nothing relaxed (4-atom unit cell, 11 irreducible q-points): 27 s on 4 vCPUs (AMD EPYC).", "r²SCAN single point, 10 runs (spin-polarised): from 9 s (4 atoms, 13×13×13 k-mesh) to 2.0 min (16 atoms, 320 k-points) on 4 vCPUs, summing to 6.3 min.", "r²SCAN single point, 24 runs (spin-polarised): from 40 s (12 atoms, 480 k-points) to 1.7 min (16 atoms, 128 k-points) on 16 vCPUs, summing to 27 min.", "Together these used 7.8 vCPU-hours."]}}